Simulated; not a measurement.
{"formula": "Ti2AgGa", "space_group": "P4/mmm", "property": "electric field gradients and quadrupole couplings", "method": {"name": "r²SCAN", "program": "dft", "known_error": "In our tests on 74 crystals, none a known magnet or with a U, 83 quadrupole couplings lay typically 10% from the measured ones, but small ones can be far off, and in four salts with nearly degenerate d orbitals Fe's Mössbauer splittings were mostly 1.6 to 3 times too large."}, "notes": ["The gradients are for atoms at rest. Vzz is the tensor's principal value of largest size. A coupling is the size of eQVzz/h, for the isotope's tabulated quadrupole moment Q (Stone, IAEA, INDC(NDS)-0833, 2021).", "The gradients are those of the magnetic state, whose order, uneven filling of the orbitals or slight distortion can give a site a gradient or an asymmetry that the structure's symmetry forbids. Where it makes a site's atoms differ, the largest is given. An NQR line leaves out the hyperfine field of that order, which would split it.", "The remaining notes are on the crystal's structure and ground state.", "r²SCAN can give a metal moments that are too large, or that the real one lacks, and can choose the wrong order."], "caution": "Some of these results are doubtful; see the notes after them.", "values": {"sites": {"Ti": {"Vzz_1e21_V_per_m2": 1.69, "asymmetry": 0.15, "isotope": "49Ti", "quadrupole_coupling_size_MHz": 10.1, "highest_NQR_line_MHz": 2.16}, "Ag": {"Vzz_1e21_V_per_m2": -5.32, "asymmetry": 0.05}, "Ga": {"Vzz_1e21_V_per_m2": -8.53, "asymmetry": 0.03, "Vzz_axis": "along c", "isotope": "69Ga", "quadrupole_coupling_size_MHz": 35.3, "highest_NQR_line_MHz": 17.6}}}, "structure": {"cell": {"a": 2.857, "c": 7.981}, "sites": [["Ti", "2g", 0, 0, 0.2617], ["Ag", "1c", 0.5, 0.5, 0], ["Ga", "1d", 0.5, 0.5, 0.5]], "relaxed_in": "r²SCAN", "starting_structure": "a calculated one from the Alexandria database"}, "ground_state": {"method": "r²SCAN", "program": "dft", "energy_above_hull_meV_per_atom": 103, "magnetic_order": "antiferromagnetic"}, "notes_on_the_results": {"notes": ["By Löwdin's projections, Ga's p orbital along the axis of Vzz holds 1.06 electrons, and the two across it 0.78 each on average. These counts move charge from anions to cations, so they compare only between sites with like neighbours, and to about 0.03 electron. In our tests such counts followed large changes of a gradient, but not always those of about 10%.", "At Ti and Ag, a coarser mesh of k-points may change the gradient by up to a quarter, or by 0.04 × 10²¹ V/m² where it is small.", "The remaining notes are on the crystal's structure and ground state.", "In its magnetic order, a distortion strains the crystal by up to 0.4% and shifts atoms by up to 0.02 Å, which is averaged out in the structure that is given."]}, "run_times": {"this_property": ["r²SCAN single point with electric field gradients, 2 runs (16 atoms, spin-polarised): 26 s (360 k-points) and 70 s (720 k-points) on 16 vCPUs (AMD EPYC).", "r²SCAN single point (16 atoms, 864 k-points, spin-polarised): 3.1 min on 16 vCPUs (Intel Xeon).", "Together these used 75 vCPU-minutes."]}}